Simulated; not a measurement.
{"formula": "TiS2", "space_group": "P-3m1", "property": "electric field gradients and quadrupole couplings", "method": {"name": "r²SCAN+rVV10", "program": "dft", "known_error": "In our tests on 74 crystals, 83 quadrupole couplings of various elements lay typically 10% from the measured ones, and within 25% four times in five, though small ones can be far off."}, "notes": ["The gradients are for atoms at rest. Vzz is the tensor's principal value of largest size. A coupling is the size of eQVzz/h, for the isotope's tabulated quadrupole moment Q (Stone, IAEA, INDC(NDS)-0833, 2021)."], "caution": "The crystal's structure or ground state is in some doubt; see the notes after the results.", "values": {"sites": {"Ti": {"Vzz_1e21_V_per_m2": -1.73, "asymmetry": 0.0, "Vzz_axis": "along c", "isotope": "49Ti", "quadrupole_coupling_size_MHz": 10.4, "highest_NQR_line_MHz": 2.22}, "S": {"Vzz_1e21_V_per_m2": -1.17, "asymmetry": 0.0, "isotope": "33S", "quadrupole_coupling_size_MHz": 1.97, "highest_NQR_line_MHz": 0.983}}}, "structure": {"cell": {"a": 3.411, "c": 5.74}, "sites": [["Ti", "1a", 0, 0, 0], ["S", "2d", "1/3", "2/3", 0.2448]], "relaxed_in": "r²SCAN+rVV10", "starting_structure": "a calculated one from the Alexandria database"}, "ground_state": {"method": "r²SCAN+rVV10", "program": "dft", "energy_above_hull_meV_per_atom": 0, "magnetic_order": "none"}, "notes_on_the_results": {"notes": ["The remaining notes are on the crystal's structure and ground state.", "The crystal's relaxation began in space group C2/m with 6 atoms in the primitive cell, and ended within 0.03 Å of the higher symmetry of space group P-3m1.", "In r²SCAN+rVV10, a gap as narrow as this crystal's is often half the real one, or less."]}, "run_times": {"this_property": ["r²SCAN+rVV10 single point with electric field gradients (3 atoms, 847 k-points): 5 s on 4 vCPUs (AMD EPYC)."]}}